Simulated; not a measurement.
{"formula": "Bi3In4S10", "space_group": "P-1", "property": "point defect", "of": {"defect": "P on S's site", "site": ["S", "2i", 0.3686, 0.5193, 0.8976]}, "method": {"name": "r²SCAN supercell at one k-point, searched from several starting structures in PBEsol, corrected for its size, and set against HSE06's band edges", "program": "VASP 6.6.1, with our DFT code for the band edges and the permittivity, and pydefect 0.10.1 for the correction", "known_error": "Twenty-four acceptors' levels were 0.26 eV from measured ones on average, and mostly too deep; formation energies were 0.5 eV off for Schottky and Frenkel pairs, nearly all in halides, and a like calculation of neutral oxygen vacancies was 0.8 eV off."}, "notes": ["Charges from +3 to −1 were calculated, in a supercell of 136 atoms whose images lie 14.0 Å apart. There, at one mean-value k-point, away from Γ, VASP relaxed 18 defect structures with PBEsol, and then, with r²SCAN, the best at each charge that the defect held. A relaxation stops, often at its first step in the second functional, once it is predicted to gain under 4 meV more in the first or 8 meV in the second, and that gain is counted. One that runs out of steps may have up to 50 meV left. The size correction (after Kumagai and Oba) uses a static permittivity of 32 to 62 by axis. Of three sites it is on the one that is lowest at a charge of −1, by 0.02 and 0.08 eV in PBEsol. Its other charges were started only there, and on another site its levels may differ. Of the 40 sites that S has, only three were calculated.", "Only the nearest neighbours are listed, so longer bonds may be left out.", "The remaining notes are on the crystal's structure and ground state.", "Without spin–orbit coupling, the gap in r²SCAN of a compound of Pb, Bi or Po can be far wider than the real one, as it is in PbTe and Bi₂Te₃.", "With spin–orbit coupling a gap in r²SCAN is usually too narrow, so it needn't be nearer the real one than the gap without."], "caution": "The crystal's structure or ground state is in some doubt; see the notes after the results.", "values": {"host_band_gap_eV": 1.58, "stable_charges": [3, -1], "transition_levels": [{"charges": "+3/-1", "above_valence_band_eV": 0.55, "below_conduction_band_eV": 1.03}], "formation_energy_with_fermi_level_at_valence_band_top_eV": {"+3": -0.88, "+2": 0.29, "+1": 0.5, "-1": 1.3}, "formation_energy_with_fermi_level_in_mid_gap_eV": 0.52, "growth_for_these_energies": {"favours_the_defect": "most", "chemical_potentials_from_elements_at_0_K_eV": {"P": 0.0, "S": -0.73}, "in_equilibrium_with": ["the phases into which the crystal would decompose, in its place", "elemental Bi", "elemental P", "solid In₂S₃ from the Materials Project", "solid BiInS₃ (structure by analogy)"]}}, "structure": {"cell": {"a": 7.705, "b": 11.677, "c": 17.923, "alpha": 82.18, "beta": 89.96, "gamma": 89.96}, "sites": [["Bi", "2i", 0.0764, 0.247, 0.1163], ["Bi", "2i", 0.1242, 0.4443, 0.8117], ["Bi", "2i", 0.1271, 0.3099, 0.3659], ["Bi", "2i", 0.3276, 0.751, 0.8837], ["Bi", "2i", 0.3748, 0.5397, 0.1894], ["Bi", "2i", 0.3763, 0.6893, 0.6342], ["In", "2i", 0.1254, 0.0892, 0.7618], ["In", "2i", 0.125, 0.4026, 0.5798], ["In", "2i", 0.1248, 0.957, 0.4153], ["In", "2i", 0.1286, 0.8754, 0.0598], ["In", "2i", 0.3745, 0.0435, 0.5842], ["In", "2i", 0.375, 0.5993, 0.4199], ["In", "2i", 0.3759, 0.9161, 0.2372], ["In", "2i", 0.3786, 0.1277, 0.9457], ["S", "2i", 0.1198, 0.2622, 0.9715], ["S", "2i", 0.1198, 0.4789, 0.1022], ["S", "2i", 0.1225, 0.0453, 0.2725], ["S", "2i", 0.1244, 0.6678, 0.7405], ["S", "2i", 0.1252, 0.1859, 0.6188], ["S", "2i", 0.125, 0.6173, 0.5235], ["S", "2i", 0.1253, 0.8974, 0.5603], ["S", "2i", 0.1249, 0.9797, 0.9133], ["S", "2i", 0.1261, 0.7807, 0.1971], ["S", "2i", 0.1268, 0.543, 0.3305], ["S", "2i", 0.3686, 0.5193, 0.8976], ["S", "2i", 0.3702, 0.7327, 0.0278], ["S", "2i", 0.3723, 0.9556, 0.7275], ["S", "2i", 0.3753, 0.1028, 0.4391], ["S", "2i", 0.3747, 0.2196, 0.8069], ["S", "2i", 0.3753, 0.3836, 0.4767], ["S", "2i", 0.3765, 0.0178, 0.0863], ["S", "2i", 0.3756, 0.3215, 0.257], ["S", "2i", 0.3763, 0.4563, 0.67], ["S", "2i", 0.3756, 0.8163, 0.3804]], "relaxed_in": "r²SCAN", "starting_structure": "a calculated one from the Materials Project"}, "ground_state": {"method": "r²SCAN", "program": "our DFT code", "energy_above_hull_meV_per_atom": 9, "magnetic_order": "none"}, "notes_on_the_results": {"notes": ["Aligned by the mean electrostatic potential, HSE06's valence-band top lies 0.24 eV below r²SCAN's, and its conduction-band bottom 0.06 eV above r²SCAN's, whose gap is 1.27 eV with the supercell's settings. These values leave out spin–orbit coupling, which narrows the ground state's gap by 0.28 eV. Unless it is said below, a deep level stays put while those edges move, so its depth changes by that edge's shift.", "The level (+3/−1) takes more than one electron at once (negative U), and there the charge +2 lies 0.63 eV higher, +1 lies 0.29 eV higher and 0 lies 0.32 eV higher with its hole self-trapped (and its self-interaction taken out).", "At a charge of −1, it has 3 Bi at 2.64 Å, where S had 3 Bi at 2.66 to 2.70 Å. At a charge of +3, it has 1 S at 2.15 Å and 3 Bi at 2.67 to 2.87 Å, where S had 3 Bi at 2.66 to 2.70 Å, and lies 0.8 Å off the site, and 3 Bi atoms have moved 0.7 to 0.9 Å off their sites.", "At a charge of +1 it or the atoms near it can rearrange, but the best such structure that was found misses being stable by 0.29 eV where it comes nearest: it has 1 S at 2.16 Å and 3 Bi at 2.65 to 2.75 Å, where S had 3 Bi at 2.66 to 2.70 Å, and lies 0.9 Å off the site, and one Bi atom has moved 0.7 Å off its site.", "These energies put the crystal 9 meV per atom above its competing phases of other formulas, which is within the functional's error, so it is taken as level with them, which narrows the chemical potentials' range or fixes them.", "The following capture's numbers are only for information, and aren't settled, since one of its two states is never stable. At a charge of 0 the defect can capture an electron from the conduction-band bottom, which frees 1.36 eV. The atoms then move, by 3.5 amu^½ Å in mass-weighted distance, and give 0.22 eV to phonons, so the emission peaks at 1.14 eV. Of that relaxation, 0.09 eV is the correction for the cell's size, mostly for the ions' polarisation beyond it. The motion and its forces are only those within the cell. By the forces that set off that motion, the phonons' mean energy is 23 meV, and so the Huang–Rhys factor is 9.6. That makes the band 0.17 eV wide at half its height in the cold, and 0.26 eV at 300 K. The two states' parabolas cross 1.5 eV up, which is the classical barrier to capture without light. Any error in HSE06's gap passes into these energies. This capture is at the level (0/−1), 0.22 eV above the valence-band top and 1.36 eV below the conduction-band bottom. That isn't among the levels above, since the state at a charge of 0 misses being stable by 0.32 eV where it comes nearest. In that state the hole traps itself. It is shared by two Bi that were already bonded, and hold 21% of its orbital each. Their bond lengthens from 3.11 to 3.26 Å. The first Bi's 3 bonds to S, of 2.62 to 3.11 Å, change by between −0.10 and +0.04 Å.", "With the Fermi level at the valence-band top, the formation energy is 1.08 eV at a charge of 0. By these runs that charge is never stable.", "With the Fermi level less than 0.29 eV above the valence-band top, or less than 0.27 eV below the conduction-band bottom, its energy is below zero, so it would form until it had pushed the Fermi level back.", "The remaining notes are on the crystal's structure and ground state.", "The crystal's relaxation began in space group P1 with 68 atoms in the primitive cell, and ended within 0.03 Å of the higher symmetry of space group P-1.", "The ground state's band edges weren't searched for again with spin–orbit coupling, so its gap with that may be too wide."]}, "run_times": {"this_property": ["Our DFT code, r²SCAN single point, 2 runs (68 atoms): 26 s (8 k-points) and 80 s (30 k-points) on 16 vCPUs (Intel Xeon).", "Our DFT code, HSE06 single point with band energies (68 atoms, 4 k-points, bands at 3 k-points): 3.8 h on 32 vCPUs (Intel Xeon).", "Our DFT code, r²SCAN single point with band energies (68 atoms, 18 k-points, bands at 4 k-points): 94 s on 16 vCPUs (Intel Xeon).", "Our DFT code, r²SCAN DFPT Γ-point phonons, permittivity and Born charges with their ground state (68 atoms, 12 k-points, further k-points of its own for the field's response): 79 min on 16 vCPUs (Intel Xeon).", "pydefect, finite-size charge corrections, 44 runs: 2 to 7 s each on 4 vCPUs, summing to 2.7 min.", "Its runs, timed or not, include those on the perfect crystal, and any on an element, but not those behind its hull of competing phases."]}}